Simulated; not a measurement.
{"formula": "RbBiCo2Cl8", "space_group": "R-3", "property": "band gap", "method": {"name": "HSE06, without phonons or spin–orbit coupling, but for the values that name the coupling", "program": "dft", "known_error": "In our tests on 44 magnetic insulators of 3d metals, HSE06 missed the measured gap, mostly an edge of absorption, by 0.7 eV on average, and was usually too wide."}, "notes": ["Excitations within a partly filled d shell can absorb light far below this gap.", "That is with the moments along c, and is only an estimate, since a magnet's band edges may be other states in the two methods.", "Coordinates of k are in the reciprocal axes of the conventional cell.", "The remaining notes are on the crystal's structure and ground state.", "r²SCAN+U+rVV10 can choose the wrong magnetic order, or give one to a crystal that really has none."], "values": {"band_gap_eV": 4.07, "gap_type": "indirect, but nearly direct", "valence_top_at": "zone-boundary point k = (0, 0.5, 1)", "conduction_bottom_at": "zone-boundary point k = (0.5, 0, 0.5)", "least_direct_gap_eV": 4.09, "least_direct_gap_at": "zone-boundary point k = (0, 0.5, 1)", "band_gap_with_spin_orbit_eV": 3.48, "sizes_of_the_largest_moments_within_atomic_spheres_μB": {"Co": 2.56}}, "structure": {"cell": {"a": 6.391, "c": 27.265}, "sites": [["Rb", "3a", 0, 0, 0], ["Bi", "3b", 0, 0, 0.5], ["Co", "6c", 0, 0, 0.2523], ["Cl", "6c", 0, 0, 0.333], ["Cl", "18f", 0.0162, 0.3564, 0.5574]], "relaxed_in": "r²SCAN+U+rVV10 (U = 2.3 eV on Co)", "starting_structure": "a calculated one from the Alexandria database"}, "ground_state": {"method": "r²SCAN+U+rVV10", "program": "dft", "energy_above_hull_meV_per_atom": 64, "band_gap_eV": 3.09, "band_gap_with_spin_orbit_eV": 2.51, "magnetic_order": "antiferromagnetic"}, "notes_on_the_results": {"notes": ["The gap with spin–orbit coupling is HSE06's, less the 0.59 eV that the coupling takes from the gap in r²SCAN+U+rVV10 on this structure."]}, "run_times": {"this_property": ["HSE06 single point with band energies (12 atoms, 25 k-points, bands at 6 k-points, spin-polarised): 47 s on 16 vCPUs (AMD EPYC)."]}}